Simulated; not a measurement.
{"formula": "CaMg4Cu2", "space_group": "P4_2/mnm", "property": "orbital make-up of the electronic states", "method": {"name": "r²SCAN, with Löwdin's projections of the states", "program": "our DFT code", "known_error": "In our tests on 61 crystals, our DFT code and VASP agreed within 0.05 eV on a centre and 1 point on a share nine times in ten, but another choice of orbitals often changes a share by 10 to 60% of itself, and typically moves a centre by 0.1 eV, or by 0.3 for an early metal's d and 0.7 for a metal's p."}, "notes": ["Our DFT code projects the states on free atoms' orbitals, made orthogonal by Löwdin's method, and our own script averages over energy, so counts and shares are approximate.", "A shell's centre is the mean energy of the middle 80% of its filled states, over all its element's atoms, and its marks are the means around their 10% and 90% points. Its count includes its share of the bonds, so a formally empty shell has one too.", "Energies are from the Fermi level, and states are counted down to −12 eV. A shell may have gaps between its marks, so its centre is a mean and needn't be a level. Weight in a distant band can pull a mark far out, and the centre too.", "Densities of states are of both spins, and are converged to about 5%, except beside narrow peaks and in dips. Those at the Fermi level are averaged over about 0.1 eV, so beside a steep edge they take in its tail.", "The empty d shell of Ca is projected on for the shares, and not for the counts.", "The d shell of Ca is wide enough to take in part of the neighbours' states, so its weight at the Fermi level can be too high."], "caution": "Some of these results are doubtful; see the notes after them.", "values": {"filled_shells": {"Cu 3d": {"electrons_per_atom": 9.9, "centre_eV": -3.05, "lower_mark_eV": -3.3, "upper_mark_eV": -2.8}}, "states_at_the_fermi_level_per_eV_per_atom": 0.39, "mean_states_per_eV_per_atom_in_ranges_from_the_fermi_level": {"−1.5 to 0 eV": 0.39, "−0.3 to 0 eV": 0.38, "0 to 0.3 eV": 0.42, "0 to 1.5 eV": 0.45}, "shares_at_the_fermi_level_percent": {"Ca 3d": 21, "Cu 3d": 3, "the rest": 76}, "states_at_the_fermi_level_per_eV_per_atom_of_its_element": {"Ca 3d": 0.56, "Cu 3d": 0.047}}, "structure": {"cell": {"a": 8.264, "c": 4.291}, "sites": [["Ca", "2a", 0, 0, 0], ["Mg", "8i", 0.1654, 0.5867, 0], ["Cu", "4f", 0.2776, 0.2776, 0]], "relaxed_in": "r²SCAN", "starting_structure": "a calculated one from the Alexandria database"}, "ground_state": {"method": "r²SCAN", "program": "our DFT code", "energy_above_hull_meV_per_atom": 58, "magnetic_order": "none"}, "notes_on_the_results": {"notes": ["Within 1.5 eV of the Fermi level the density of states, per eV and atom and averaged over about 0.1 eV, is highest (0.59) at +0.60 eV. Within 1.5 eV of the Fermi level it is lowest (0.32) at −1.05 eV.", "The rest of the states lies in shells that aren't named, such as most elements' outer s, or in no orbital, as between the atoms. At the Fermi level it is so large that the named shells are a poor description. Most metals' empty p shells aren't projected on, so their neighbours' counts and shares take in part of that weight."]}, "run_times": {"this_property": ["Our DFT code, r²SCAN single point with density of states, 2 runs (14 atoms, 200 k-points, 960-point k-mesh for the density of states): 20 to 22 s each on 16 vCPUs (AMD EPYC).", "Of these, the runs added for the analysis of the shells (methods run: r²SCAN) used 5.9 vCPU-minutes.", "Of these, the runs added for the analysis of the Fermi level (methods run: r²SCAN) used 5.3 vCPU-minutes.", "A calculation may also rest on runs that weren't added for it."]}}